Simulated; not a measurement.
{"material": "MoIr₃ on 3C-SiC(001)", "family": "contacts to silicon carbide", "design": {"semiconductor": "3C-SiC", "face": "(001)", "contact": "MoIr3"}, "name": "MoIr₃ on 3C-SiC(001)", "semiconductor": "3C-SiC", "semiconductor_face": "(001)", "contact": "MoIr3", "contact_structure": "relaxed from COD 1523680", "contact_space_group": "P6_3/mmc", "spin": "none, so any magnetic order is left out", "terminating_element": null, "segregated_element": null, "method": "Periodic cells of alternating semiconductor and contact, each with two interfaces and its own orientation of the contact, which takes the strain. The learned potential PET-MAD chose each cell's endings and arrangement. Our DFT code then relaxed all but the semiconductor's middle in r²SCAN (PAW, 480 eV). A barrier joins r²SCAN's Fermi level to the bulk's HSE06 band edges through the electrostatic potential in that middle, with spin–orbit coupling in the valence edge. It and the interface energy are means of the cell's two interfaces. The interface energy is against the bulk semiconductor and the strained contact, whose strain energy is the learned potential's, at the chemical potentials given, which are in the middle of any range that is left free, and against the pure element for any added atoms. That with no reservoir has each cell at the potentials that favour it least, of those that the two crystals allow. A relaxation has settled once its forces are under 0.12 eV/Å and the next step promises under 0.03 eV, or once they are under 0.35 eV/Å and two steps have gained under 0.03 eV.", "check_against_measurements": {"summary": "This method failed its comparison with measurements on such contacts. Against 8 published barriers of cleanly laid or reacted contacts on bare 6H-SiC, it was 0.39 eV off (root mean square), and 0.18 eV too high on average. Seven more, on oxygen-covered 3C-SiC, were 0.71 eV too low. Over all 15, the difference between two contacts was 0.51 eV off, which is worse than the 0.41 eV of predicting none, and had the right sign in only 12 of 23 pairs that differ by 0.2 eV or more. Most compounds, and interface energies, are unchecked. The calculated gaps are 0.11 to 0.14 eV under the measured ones in Hara's thesis (Kyoto University). So these values are this method's, and aren't known to be a real contact's.", "properties": {}}, "notes": ["with one cell, the barrier is that of the arrangement found, and another search could give a different one", "every interface is clean and at 0 K; the search lets the outer 3 to 4 Å of each crystal mix, which for a reactive metal can take up most or all of the contact, as that may be only 11 Å thick", "the search is short and can miss the lowest arrangement, and the barriers have no image lowering or band bending", "the k-mesh is shifted to leave out the zone's centre, so states at a band's very edge aren't sampled; a negative barrier means that the Fermi level lies in the band, and its size is rough", "VASP supplied the band edges' small steps from the k-mesh to the true extrema, and the spin–orbit shift"], "electron_barrier_eV": 0.82, "hole_barrier_eV": 1.4, "hse06_band_gap_eV": 2.22, "interface_energy_J_per_m2": 0.99, "interface_energy_with_no_reservoir_J_per_m2": 1.72, "values_are": "means over the cells", "cells_without_a_result": 0, "barrier_standard_error_eV": 0.27, "barrier_standard_error_is": "from the 0.27 eV by which such a contact's cells usually scatter", "chemical_potentials_against_the_elements_eV": {"Si": -0.36, "C": -0.36, "Mo": -0.72, "Ir": -0.24}, "cells": [{"contact_face": "(11-21)", "contact_strains_percent": [2.1, -6.0], "area_angstrom2": 47.4, "formula": "C45Ir36Mo10Si53", "electron_barrier_eV": 0.82, "hole_barrier_eV": 1.4, "interface_energy_J_per_m2": 0.99, "k_mesh": [4, 4, 1], "largest_force_eV_per_angstrom": 0.091, "relaxation_settled": true, "thickest_mixed_layer_angstrom": 1.1, "contact_atoms": 46, "contact_atoms_over_3.6_angstrom_from_the_semiconductors": 21, "structure_from_the_learned_potential": {"lattice_angstrom": [[3.079, 6.157, 0.0], [-6.157, 3.079, 0.0], [-4.344, -0.964, 36.738]], "species": ["Ir", "Ir", "Ir", "Mo", "Ir", "Mo", "Si", "Si", "Ir", "Ir", "Ir", "Ir", "Ir", "Si", "Si", "Si", "Si", "Si", "C", "C", "C", "C", "C", "Si", "Si", "Si", "Si", "Si", "C", "C", "C", "C", "C", "Si", "Si", "Si", "Si", "Si", "C", "C", "C", "C", "C", "Si", "Si", "Si", "Si", "Si", "C", "C", "C", "C", "C", "Si", "Si", "Si", "Si", "Si", "C", "C", "C", "C", "C", "Si", "Si", "Si", "Si", "Si", "C", "C", "C", "C", "C", "Si", "Si", "Si", "Si", "Si", "C", "C", "C", "C", "C", "Si", "Si", "Si", "Si", "Si", "C", "C", "C", "C", "C", "Si", "Si", "Si", "Si", "Si", "C", "C", "C", "C", "C", "Si", "Si", "Si", "Si", "Si", "Ir", "Ir", "Ir", "Ir", "Ir", "Si", "Mo", "Ir", "Mo", "Ir", "Ir", "Ir", "Ir", "Ir", "Mo", "Ir", "Ir", "Ir", "Mo", "Ir", "Ir", "Ir", "Mo", "Ir", "Ir", "Ir", "Mo", "Ir", "Ir", "Ir", "Mo", "Ir", "Ir", "Ir", "Mo", "Ir"], "cartesian_positions_angstrom": [[-3.649, 4.347, -14.918], [0.981, 5.674, -14.901], [-0.565, 7.883, -14.904], [0.798, 3.128, -14.617], [-1.6, 3.131, -13.705], [-1.656, 5.815, -13.73], [-4.815, 3.095, -13.164], [1.834, 6.422, -12.888], [0.261, 4.67, -12.311], [-3.077, 7.482, -12.196], [-0.173, 7.645, -12.182], [0.206, 1.913, -12.162], [-3.23, 4.58, -12.136], [-1.5, 4.614, -10.488], [-1.553, 1.572, -10.434], [-1.575, 7.673, -10.338], [1.526, 4.593, -10.334], [-4.615, 4.655, -10.249], [-1.533, 3.099, -9.3], [1.554, 6.175, -9.29], [-1.541, 6.129, -9.272], [-4.638, 3.069, -9.237], [1.542, 3.104, -9.185], [0.003, 6.161, -8.194], [-3.07, 3.08, -8.189], [3.066, 6.163, -8.163], [-0.022, 3.091, -8.162], [-3.06, 6.154, -8.152], [-3.074, 1.542, -7.095], [-0.004, 4.631, -7.083], [-3.078, 4.612, -7.08], [-0.009, 1.546, -7.079], [-3.074, 7.702, -7.076], [-1.534, 7.701, -5.993], [-4.62, 4.617, -5.991], [1.538, 4.618, -5.991], [-1.543, 1.54, -5.989], [-1.54, 4.621, -5.988], [-4.617, 3.08, -4.9], [1.539, 3.079, -4.901], [1.538, 6.157, -4.9], [-1.54, 3.08, -4.899], [-1.539, 6.161, -4.9], [0.0, 6.157, -3.81], [-3.079, 3.079, -3.81], [-3.079, 6.157, -3.81], [0.0, 0.0, -3.81], [0.0, 3.079, -3.81], [-3.079, 1.539, -2.721], [-3.079, 4.618, -2.721], [-3.079, 7.696, -2.721], [0.0, 1.539, -2.721], [0.0, 4.618, -2.721], [1.539, 4.618, -1.633], [-1.539, 1.539, -1.633], [-1.539, 4.618, -1.633], [-1.539, 7.696, -1.633], [-4.618, 4.618, -1.633], [1.539, 6.157, -0.544], [-1.539, 3.079, -0.544], [-1.539, 6.157, -0.544], [-4.618, 3.079, -0.544], [1.539, 3.079, -0.544], [-3.079, 6.157, 0.544], [0.0, 0.0, 0.544], [0.0, 3.079, 0.544], [0.0, 6.157, 0.544], [-3.079, 3.079, 0.544], [-3.079, 7.696, 1.633], [0.0, 1.539, 1.633], [0.0, 4.618, 1.633], [-3.079, 1.539, 1.633], [-3.079, 4.618, 1.633], [-1.539, 4.618, 2.721], [-1.539, 7.696, 2.721], [-4.618, 4.618, 2.721], [1.539, 4.618, 2.721], [-1.539, 1.539, 2.721], [-1.539, 6.157, 3.81], [-4.618, 3.079, 3.81], [1.539, 3.079, 3.81], [1.539, 6.157, 3.81], [-1.539, 3.079, 3.81], [0.002, 3.073, 4.902], [0.0, 6.157, 4.899], [-3.078, 3.075, 4.902], [-3.08, 6.162, 4.903], [0.0, -0.004, 4.9], [0.011, 4.616, 5.985], [-3.083, 4.62, 5.985], [-0.005, 1.528, 5.994], [-0.003, 7.691, 5.997], [-3.076, 7.702, 6.001], [-1.532, 4.623, 7.055], [-4.622, 4.605, 7.078], [-1.544, 1.515, 7.089], [1.543, 4.625, 7.091], [-1.537, 7.702, 7.099], [-1.552, 3.082, 8.113], [-1.516, 6.146, 8.151], [1.539, 3.069, 8.148], [-4.619, 3.091, 8.201], [1.534, 6.144, 8.219], [-0.022, 3.088, 9.199], [-3.066, 6.114, 9.229], [-3.049, 3.085, 9.265], [-0.013, 6.158, 9.347], [3.074, 6.142, 9.359], [-2.746, 7.495, 11.036], [-0.285, 4.532, 11.072], [-0.214, 1.728, 11.089], [-2.931, 4.614, 11.116], [-2.944, 1.66, 11.136], [-4.628, 3.186, 11.922], [1.551, 3.288, 12.401], [1.507, 5.942, 12.41], [-1.037, 5.931, 13.308], [-1.265, 3.341, 13.379], [0.36, 1.232, 13.685], [-2.684, 7.843, 13.701], [-2.139, 1.076, 14.679], [0.87, 4.648, 14.689], [-3.637, 3.095, 14.698], [-3.664, 5.669, 14.773], [-3.142, 9.131, 15.984], [-1.531, 7.098, 15.944], [-0.032, 2.484, 15.934], [-1.576, 4.524, 15.88], [-4.099, 6.938, 17.12], [-4.113, 4.356, 17.098], [0.531, 5.928, 17.112], [-2.526, 2.334, 17.091], [-2.011, 5.787, 18.301], [-0.446, 3.759, 18.32], [-1.997, 8.346, 18.318], [-0.466, 1.176, 18.322], [-2.963, 3.606, 19.457], [0.079, 7.19, 19.5], [-4.529, 5.637, 19.516], [1.659, 5.141, 19.472], [-0.887, 2.466, 20.67], [-5.471, 3.443, 20.7], [-0.873, 5.025, 20.692], [-2.407, 7.024, 20.736]]}, "structure_relaxed_in_r2scan": {"lattice_angstrom": [[3.079, 6.157, 0.0], [-6.157, 3.079, 0.0], [-4.653, -0.774, 36.755]], "species": ["Ir", "Ir", "Ir", "Mo", "Ir", "Mo", "Si", "Si", "Ir", "Ir", "Ir", "Ir", "Ir", "Si", "Si", "Si", "Si", "Si", "C", "C", "C", "C", "C", "Si", "Si", "Si", "Si", "Si", "C", "C", "C", "C", "C", "Si", "Si", "Si", "Si", "Si", "C", "C", "C", "C", "C", "Si", "Si", "Si", "Si", "Si", "C", "C", "C", "C", "C", "Si", "Si", "Si", "Si", "Si", "C", "C", "C", "C", "C", "Si", "Si", "Si", "Si", "Si", "C", "C", "C", "C", "C", "Si", "Si", "Si", "Si", "Si", "C", "C", "C", "C", "C", "Si", "Si", "Si", "Si", "Si", "C", "C", "C", "C", "C", "Si", "Si", "Si", "Si", "Si", "C", "C", "C", "C", "C", "Si", "Si", "Si", "Si", "Si", "Ir", "Ir", "Ir", "Ir", "Ir", "Si", "Mo", "Ir", "Mo", "Ir", "Ir", "Ir", "Ir", "Ir", "Mo", "Ir", "Ir", "Ir", "Mo", "Ir", "Ir", "Ir", "Mo", "Ir", "Ir", "Ir", "Mo", "Ir", "Ir", "Ir", "Mo", "Ir", "Ir", "Ir", "Mo", "Ir"], "cartesian_positions_angstrom": [[-3.59, 4.274, -14.97], [1.125, 5.566, -14.919], [-0.42, 7.806, -14.915], [0.87, 3.021, -14.49], [-1.56, 3.127, -13.75], [-1.658, 5.806, -13.756], [-4.8, 3.101, -13.237], [1.743, 6.456, -12.89], [0.262, 4.635, -12.307], [-3.07, 7.537, -12.21], [-0.192, 7.684, -12.187], [0.189, 1.854, -12.154], [-3.224, 4.58, -12.174], [-1.519, 4.609, -10.482], [-1.554, 1.569, -10.404], [-1.568, 7.675, -10.323], [1.538, 4.597, -10.327], [-4.616, 4.639, -10.26], [-1.54, 3.1, -9.293], [1.545, 6.166, -9.28], [-1.542, 6.126, -9.274], [-4.636, 3.068, -9.234], [1.547, 3.096, -9.198], [-0.001, 6.154, -8.185], [-3.072, 3.08, -8.18], [3.065, 6.161, -8.157], [-0.019, 3.09, -8.164], [-3.062, 6.15, -8.15], [-3.074, 1.538, -7.09], [-0.004, 4.624, -7.077], [-3.079, 4.611, -7.073], [-0.009, 1.546, -7.077], [-3.074, 7.697, -7.073], [-1.534, 7.7, -5.991], [-4.621, 4.618, -5.99], [1.538, 4.616, -5.989], [-1.544, 1.539, -5.989], [-1.54, 4.619, -5.986], [-4.617, 3.08, -4.899], [1.538, 3.078, -4.9], [1.539, 6.157, -4.9], [-1.54, 3.079, -4.898], [-1.539, 6.16, -4.9], [0.0, 6.157, -3.81], [-3.079, 3.079, -3.81], [-3.079, 6.157, -3.81], [0.0, 0.0, -3.81], [0.0, 3.079, -3.81], [-3.079, 1.539, -2.721], [-3.079, 4.618, -2.721], [-3.079, 7.696, -2.721], [0.0, 1.539, -2.721], [0.0, 4.618, -2.721], [1.539, 4.618, -1.633], [-1.539, 1.539, -1.633], [-1.539, 4.618, -1.633], [-1.539, 7.696, -1.633], [-4.618, 4.618, -1.633], [1.539, 6.157, -0.544], [-1.539, 3.079, -0.544], [-1.539, 6.157, -0.544], [-4.618, 3.079, -0.544], [1.539, 3.079, -0.544], [-3.079, 6.157, 0.544], [0.0, 0.0, 0.544], [0.0, 3.079, 0.544], [0.0, 6.157, 0.544], [-3.079, 3.079, 0.544], [-3.079, 7.696, 1.633], [0.0, 1.539, 1.633], [0.0, 4.618, 1.633], [-3.079, 1.539, 1.633], [-3.079, 4.618, 1.633], [-1.539, 4.618, 2.721], [-1.539, 7.696, 2.721], [-4.618, 4.618, 2.721], [1.539, 4.618, 2.721], [-1.539, 1.539, 2.721], [-1.539, 6.157, 3.81], [-4.618, 3.079, 3.81], [1.539, 3.079, 3.81], [1.539, 6.157, 3.81], [-1.539, 3.079, 3.81], [0.001, 3.072, 4.902], [0.002, 6.151, 4.893], [-3.073, 3.075, 4.9], [-3.076, 6.162, 4.9], [0.004, -0.005, 4.902], [0.013, 4.614, 5.98], [-3.065, 4.623, 5.98], [0.002, 1.526, 5.996], [0.005, 7.683, 5.98], [-3.068, 7.698, 6.002], [-1.518, 4.626, 7.066], [-4.599, 4.611, 7.063], [-1.551, 1.506, 7.082], [1.541, 4.619, 7.085], [-1.513, 7.684, 7.088], [-1.54, 3.07, 8.109], [-1.495, 6.149, 8.187], [1.561, 3.07, 8.15], [-4.58, 3.083, 8.162], [1.522, 6.132, 8.216], [-0.004, 3.009, 9.181], [-3.05, 6.179, 9.243], [-3.036, 3.115, 9.252], [-0.001, 6.12, 9.442], [3.106, 6.133, 9.243], [-2.778, 7.646, 11.054], [-0.282, 4.307, 11.09], [-0.04, 1.52, 11.022], [-2.933, 4.708, 11.15], [-2.814, 1.783, 11.152], [-4.477, 3.17, 12.109], [1.578, 3.257, 12.438], [1.402, 5.936, 12.399], [-1.086, 6.07, 12.988], [-1.416, 3.464, 13.451], [0.201, 1.296, 13.684], [-2.787, 7.894, 13.713], [-2.291, 1.144, 14.696], [0.688, 4.728, 14.668], [-3.797, 3.184, 14.708], [-3.811, 5.763, 14.835], [-3.314, 9.2, 15.98], [-1.683, 7.175, 15.966], [-0.189, 2.566, 15.892], [-1.733, 4.594, 15.924], [-4.265, 7.012, 17.137], [-4.285, 4.418, 17.13], [0.37, 6.006, 17.101], [-2.673, 2.403, 17.102], [-2.193, 5.856, 18.324], [-0.595, 3.851, 18.304], [-2.159, 8.412, 18.314], [-0.609, 1.253, 18.31], [-3.14, 3.678, 19.464], [-0.096, 7.264, 19.472], [-4.692, 5.719, 19.545], [1.496, 5.23, 19.477], [-1.045, 2.533, 20.628], [-5.608, 3.524, 20.701], [-1.046, 5.086, 20.719], [-2.577, 7.116, 20.7]]}}], "notes_on_the_results": {"notes": ["the search could add or remove atoms at the chemical potentials given, as if from a reservoir, and the interface energy includes what that gained; had the two crystals been their only source, with pure elements left over, the same cells would give 1.72 J/m², or less if those elements reacted in turn"]}, "run_times": ["structure search with the learned potential PET-MAD, 2 runs (144 to 219 atoms): 609 to 867 s each on 16 vCPUs (AMD EPYC, Intel Xeon).", "r²SCAN relaxation in our DFT code (144 atoms): 389 s on 16 vCPUs (Intel Xeon).", "r²SCAN single point in our DFT code (144 atoms): 530 s on 16 vCPUs (Intel Xeon)."]}